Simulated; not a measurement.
{"formula": "Ca6Sn2NH", "space_group": "Fm-3m", "property": "effective masses", "method": {"name": "r²SCAN without spin–orbit coupling or phonons, as the bare bands' conductivity masses, averaged over each edge's carriers at 300 K", "program": "The DFT code and BoltzTraP2 26.3.1", "known_error": "In our tests against HSE06 with spin–orbit coupling, r²SCAN's mean masses were 8% off for the electrons of 12 semiconductors and 13% off for the holes of nine, which were mostly too light."}, "notes": ["The distance to the next band is the least at one k-point, among the states within 0.1 eV of the edge.", "Spin–orbit coupling on its heavy atoms can change the masses markedly.", "Spin–orbit coupling splits a degenerate valence top, and in our tests on nine cubic crystals made the holes' density-of-states mass 1.8 times lighter."], "values": {"electron_mass_mₑ": 0.21, "electron_density_of_states_mass_mₑ": 0.44, "effective_density_of_conduction_states_at_300_K_per_cm3": 7.3e+18, "conduction_bottom_at": "Γ", "distance_to_the_next_conduction_band_eV": 0.0, "hole_mass_mₑ": 0.35, "hole_density_of_states_mass_mₑ": 1.9, "effective_density_of_valence_states_at_300_K_per_cm3": 6.6e+19, "valence_top_at": "Γ", "distance_to_the_next_valence_band_eV": 0.0}, "structure": {"cell": {"a": 9.816}, "sites": [["Ca", "24e", 0.2402, 0, 0], ["Sn", "8c", 0.25, 0.25, 0.25], ["N", "4a", 0, 0, 0], ["H", "4b", 0.5, 0.5, 0.5]], "relaxed_in": "r²SCAN", "starting_structure": "a calculated one from the Alexandria database"}, "ground_state": {"method": "r²SCAN", "program": "dft", "energy_above_hull_meV_per_atom": 0, "magnetic_order": "none"}, "notes_on_the_results": {"notes": ["Two bands meet at the conduction bottom, to within 5 meV.", "Three bands meet at the valence top, to within 5 meV.", "The remaining notes are on the crystal's structure and ground state.", "At its size, the gap in r²SCAN is typically 20 to 40% too narrow, by our tests, and can be under half the real one."]}, "run_times": {"this_property": ["r²SCAN single point with band energies, 3 runs (10 atoms, 5×5×5 k-mesh): from 4 s (bands at 1 k-point) to 10 s (bands at 16 k-points) on 4 vCPUs, summing to 23 s.", "r²SCAN single point with band energies, 4 runs (10 atoms, 5×5×5 k-mesh): from 5 s (bands at 158 k-points) to 18 s (bands at 320 k-points) on 16 vCPUs, summing to 44 s.", "BoltzTraP2, band interpolation and Boltzmann transport (10 atoms, 5 bands, 471 irreducible k-points): 9 s on 4 vCPUs (AMD EPYC).", "Together these used 14 vCPU-minutes."]}}